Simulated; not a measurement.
{"material": "amorphous Ge₃₁As₁₂Te₄₇Se₁₀", "nominal_atomic_percent": {"As": 12.0, "Ge": 31.0, "Se": 10.0, "Te": 47.0}, "how_its_cells_were_made": "A learned potential (a NEP) cooled 6 melts of about 100 atoms (starting temperature 1200 K) at 0.7 K/ps, under 0.3 GPa, and another, PET-MAD, annealed them. VASP, in r²SCAN+rVV10 without spin, then relaxed each glass's atoms and volume at 0 K. The melts were cooled under a load, which was chosen to bring six trial glasses near their measured densities. So fast a quench leaves more disorder than a real glass has, and the composition may really crystallise or unmix.", "cells": 6, "density": {"method": "The volume that VASP's r²SCAN+rVV10 gave after the learned potential's quench.", "known_error": "It was about 4% under the measured density in 32 chalcogenide glasses and films.", "g_per_cm3": 5.17}, "thermal_conductivity": {"method": "Calculated by the harmonic theory of Allen and Feldman, in r²SCAN+rVV10 without spin, by our plane-wave PAW DFT code. That relaxed each cell's atoms again at its volume, to 0.003 eV/Å, and found its force constants by perturbation theory, at 300 eV and Γ. They were interpolated to 4×4×4 wavevectors, with the long-ranged forces of the Born charges. Those forces are left out in cells 1, 3, 4, 5 and 6, and the levels there are smeared by 0.05 eV. A mode's diffusivity sums its couplings to the others by the heat flux, and we gave that sum's delta function a Gaussian's standard deviation of 0.32 to 0.33 meV, which is four spacings of the lower half of the modes. The modes have Bose–Einstein statistics, and the structure is frozen at every temperature. Anharmonicity, the long free paths of sound waves, any electrons' heat and a film's interfaces are left out.", "known_error": "It usually reads low, and it failed its check on changes. For about 35 chalcogenide glasses and films at room temperature, it gave a median of about 0.75 of the measured value, and 0.6 to 1.15 for eight in ten. Most bulk selenides read about 0.7, as did Ge₂Sb₂Te₅, the best-measured film, while one laboratory's films and two Te-rich glasses mostly read high. It followed the changes among bulk Ge–Ga–Se glasses, but among like tellurides it did worse than assuming none. Other temperatures are unchecked, and many such glasses soften or crystallise below 600 K.", "numerical_tests": "In tests on about ten chalcogenide cells, another k-point moved the value at 300 K by up to 4%, and the recommended 500 eV by about 1% at most. Leaving out the Born charges' forces lowered it by 2 to 6%. VASP's force constants, with our own sum, gave 7% more in one cell. Twice the atoms moved GeSe₂'s by −1 ± 3%.", "cautions": ["Some of these results are doubtful; see the notes after them."], "at_300_k_w_per_m_k": 0.138, "its_standard_error_over_the_cells": 0.004, "by_cell_at_300_k_w_per_m_k": {"1": 0.15, "2": 0.125, "3": 0.129, "4": 0.141, "5": 0.139, "6": 0.145}, "thermal_diffusivity_at_300_k_mm2_per_s": 0.111, "by_temperature_w_per_m_k": {"100 K": 0.129, "150 K": 0.134, "200 K": 0.137, "250 K": 0.138, "300 K": 0.138, "400 K": 0.139, "500 K": 0.139, "600 K": 0.139}, "notes_on_the_results": {"cautions": ["In cell 4, some interpolated modes away from Γ are imaginary, and are left out.", "Cell 4: Its response to a field was very uneven, or off by over 10% by the program's estimate, so it was run again without the field."]}}, "minimum_thermal_conductivity": {"method": "Cahill and Pohl's formula, for comparison, with the speeds of sound from Voigt's averages of VASP's r²SCAN+rVV10 elastic constants. For those a learned potential proposed how the ions follow a strain.", "known_error": "It reads high. For about 35 chalcogenides, the value at 300 K was a median 1.3 times the measured one, and 1.1 to 2.1 for eight in ten. Such cells' Young's moduli average about 14% under the measured ones, so the speeds are probably a little low.", "longitudinal_and_transverse_speeds_km_per_s": [2.37, 1.3], "at_300_k_w_per_m_k": 0.27, "at_high_temperature_w_per_m_k": 0.27}, "thermodynamics": {"method": "Our harmonic sums over the same r²SCAN+rVV10 modes of our DFT code, at constant volume.", "known_error": "They weren't checked against measurements. They leave out anharmonicity, expansion, the glass transition and the configurational entropy.", "heat_capacity_j_per_g_k": {"100 K": 0.189, "150 K": 0.218, "200 K": 0.231, "250 K": 0.238, "300 K": 0.242, "400 K": 0.246, "500 K": 0.247, "600 K": 0.249}, "vibrational_entropy_at_300_k_j_per_k_and_mole_of_atoms": 44.5, "zero_point_energy_mev_per_atom": 22.8}, "vibrations": {"method": "Our sums over the same harmonic r²SCAN+rVV10 modes and Allen–Feldman diffusivities of our DFT code, with the cells pooled. A participation ratio is 1 where all atoms share a mode's energy equally.", "known_error": "They weren't checked against measurements. In four cells of various glasses, VASP's wavenumbers agreed within about 5 cm⁻¹ (root mean square). So small a cell describes the lowest band poorly, and overstates a localised mode's participation ratio.", "columns": ["per cent of the modes", "their mean diffusivity in mm²/s", "per cent of the conductivity at 300 K", "their mean participation ratio at Γ", "per cent of the infrared intensity at Γ, by the Born charges of cell 2"], "by_wavenumber_per_cm": {"0 to 20": [2.4, 0.523, 11.8, 0.35, 0.2], "20 to 40": [10.1, 0.279, 26.3, 0.43, 2.3], "40 to 60": [13.5, 0.202, 25.4, 0.44, 3.6], "60 to 80": [14.2, 0.142, 18.8, 0.46, 4.9], "80 to 100": [10.3, 0.095, 9.1, 0.38, 4.8], "100 to 120": [5.7, 0.042, 2.2, 0.24, 3.5], "120 to 140": [4.6, 0.024, 1.0, 0.16, 3.4], "140 to 160": [5.5, 0.019, 1.0, 0.13, 10.0], "160 to 180": [5.5, 0.018, 0.9, 0.1, 11.8], "180 to 200": [6.2, 0.015, 0.8, 0.1, 11.9], "200 to 220": [7.4, 0.02, 1.3, 0.13, 14.4], "220 to 240": [6.9, 0.018, 1.1, 0.11, 15.4], "240 to 260": [4.2, 0.01, 0.4, 0.08, 7.8], "260 to 280": [2.7, 0.004, 0.1, 0.05, 4.2], "280 to 300": [0.7, 0.0, 0.0, 0.03, 1.8], "300 to 320": [0.1, 0.0, 0.0, 0.02, 0.0]}}, "run_times": ["r²SCAN+rVV10 relaxation, perturbation theory and Allen–Feldman sums in our DFT code, 5 runs (100 atoms): 1,008 to 2,928 s each on 16 vCPUs (AMD EPYC).", "r²SCAN+rVV10 relaxation, perturbation theory with a field and Allen–Feldman sums in our DFT code, 2 runs (100 atoms): 1,167 to 2,707 s each on 16 vCPUs (AMD EPYC)."]}